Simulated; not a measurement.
{"formula": "Ga2O3", "space_group": "C2/m", "property": "point defect", "of": {"defect": "Ge on Ga's site", "site": ["Ga", "4i", 0.0905, 0, 0.2948]}, "method": {"name": "r²SCAN supercell at one k-point, searched from several starting structures in PBEsol, relaxed in VASP, given its energies by single points in our DFT code, corrected for its size, and set against HSE06's band edges, with VASP's changes of energy in a larger supercell of 160 atoms", "program": "VASP 6.6.1 for the supercells' structures, with our DFT code for their energies, our DFT code for the band edges and the permittivity, and pydefect 0.10.1 for the correction", "known_error": "Twenty donors' levels were 0.15 eV from measured ones on average, but the seven deeper than 0.1 eV were 0.4 off and the worst 1.4; formation energies were 0.5 eV off for Schottky and Frenkel pairs, nearly all in halides, and a like calculation of neutral oxygen vacancies was 0.8 eV off; those tests had no larger supercell. All those tests but the oxygen vacancies' had VASP's energies for the supercells, and not our DFT code's. The cells weren't relaxed again in our DFT code, which would usually change the energies only slightly."}, "notes": ["The remaining notes are on the crystal's structure and ground state.", "The gap in r²SCAN is typically 20 to 30% too narrow, by our tests."], "caution": "Some of these results are doubtful; see the notes after them.", "values": {"host_band_gap_eV": 4.18, "stable_charges": [1, 0], "further_charges_may_be_stable": true, "transition_levels": [{"charges": "+1/0", "above_valence_band_eV": 4.15, "below_conduction_band_eV": 0.03, "kind": "shallow donor"}], "formation_energy_with_fermi_level_at_valence_band_top_eV": {"+1": -3.12, "0": 1.03}, "formation_energy_with_fermi_level_in_mid_gap_eV": -1.03, "growth_for_these_energies": {"favours_the_defect": "most", "chemical_potentials_from_elements_at_0_K_eV": {"Ge": 0.0, "Ga": -1.13}, "in_equilibrium_with": ["elemental Ge", "solid GeO₂ from the Materials Project"]}}, "measured": ["Measured on Ga2O3 (β, C2/m): defect level below the conduction band 30 meV (for Ge, donor, Ga site, temperature-dependent Hall effect).", "Measured on Ga2O3 (β, C2/m): defect level below the conduction band 30 meV, or 0.03 eV (for Ge, shallow donor, temperature-dependent Hall effect).", "Measured on Ga2O3 (β, C2/m): defect level below the conduction band 30 meV (for Ge, donor, low donor concentration limit, approximate, temperature-dependent Hall effect).", "Measured on Ga2O3 (β, C2/m): defect level below the conduction band 30 meV (for Ge, shallow donor, temperature-dependent Hall effect).", "Measured on Ga2O3 (β, C2/m): defect level below the conduction band 30 meV, or 0.03 eV (for Ge, donor, Ga site, temperature-dependent Hall effect)."], "structure": {"cell": {"a": 12.255, "b": 3.039, "c": 5.808, "beta": 103.81}, "sites": [["Ga", "4i", 0.0905, 0, 0.2948], ["Ga", "4i", 0.3413, 0, 0.1855], ["O", "4i", 0.1642, 0, 0.6092], ["O", "4i", 0.1733, 0, 0.0635], ["O", "4i", 0.4963, 0, 0.7562]], "relaxed_in": "r²SCAN", "starting_structure": "a measured one from the Crystallography Open Database"}, "ground_state": {"method": "r²SCAN", "program": "our DFT code", "energy_above_hull_meV_per_atom": 0, "magnetic_order": "none"}, "notes_on_the_results": {"notes": ["Charges from +1 to −1 were calculated, in a supercell of 80 atoms whose images lie 9.5 Å apart. There, at one mean-value k-point, away from Γ, VASP relaxed 26 defect structures with PBEsol, and then, with r²SCAN, the best at each charge that the defect held. A relaxation stops, often at its first step in the second functional, once it is predicted to gain under 4 meV more in the first or 8 meV in the second, and that gain is counted. One that runs out of steps may have up to 50 meV left. The size correction (after Kumagai and Oba) uses a static permittivity of 10.0 to 12.4 by axis. Each of two sites of Ga had its own search through the charges. The numbers here are for the site Ga1, on which the defect costs least in r²SCAN, to within 0.05 eV, at a charge of +1.", "Aligned by the mean electrostatic potential, HSE06's valence-band top lies 0.85 eV below r²SCAN's, and its conduction-band bottom 0.33 eV above r²SCAN's, whose gap is 3.00 eV with the supercell's settings. Unless it is said below, a deep level stays put while those edges move, so its depth changes by that edge's shift.", "The formation energies and levels are from single points in our DFT code with r²SCAN, at the same k-point, on the structures that VASP relaxed: the perfect cell's and the defect's at charges of +1 and −1. The elements' energies are our DFT code's too, as the chemical potentials are. The structures, the spins, the orbitals that decide which states count, the band masses and the changes in the larger supercell are VASP's. So are r²SCAN's own gap and band edges above. Any other structure's energy is VASP's, plus the two codes' difference at the nearest of those charges.", "With r²SCAN, VASP also relaxed the states that are stable or nearly so in a larger supercell, of 160 atoms whose images lie 12.2 Å apart, and corrected them likewise. That changed their energies by −0.01 eV at +1. The results include those changes, while the structures and any other state's energy are the first cell's. Counting from the valence-band top, the first cell alone gave (+1/0) shallow, about 0.03 eV from the conduction-band bottom by a hydrogen-like model.", "The level (+1/0) is shallow: no deeper state of its electron was found by a search that began in PBEsol, and a hydrogen-like model with a calculated band mass of 0.26 free-electron masses binds it by roughly 0.03 eV.", "At a charge of +1, it has 4 O at 1.78 Å, where Ga had 4 O at 1.83 to 1.87 Å.", "At a charge of −1 each of the search's usual starting structures that settled in PBEsol, on this site and one other, left the extra electrons in its conduction band, which lies too low, or just below it, in an orbital that reaches far from the defect. In the perfect supercell, the best of nine other k-points puts the lowest empty level 1.18 eV higher than the usual one does. So eight distorted starting structures were relaxed again at that k-point, whose total energies can't be set against the usual one's. The lowest structure on this site that kept those electrons localised was relaxed in r²SCAN at the usual k-point, and kept them there too. Their orbital's largest share, 25%, is on the added Ge. In that structure the added Ge and one Ga have closed up from 3.04 to 2.57 Å apart, and have 25% and 5% of the orbital.", "The levels on the other site are only for information, and are from r²SCAN's energies in the first supercell, counted from HSE06's valence-band top. On Ga2 it costs 0.04 eV more in mid-gap, and has (+1/0) shallow, about 0.03 eV from the conduction-band bottom by a hydrogen-like model.", "With the Fermi level at the valence-band top, the formation energy is 6.33 eV at a charge of −1. By these runs that charge is never stable, and in a larger cell the defect may not keep it.", "O₂ is taken as no richer than at 1000 K and 1 bar, and all else is at 0 K. With the Fermi level less than 3.12 eV above the valence-band top its energy is below zero, so it would form until it had pushed the Fermi level back.", "A DX centre isn't ruled out, since the search tried only a few distorted starting structures at a charge of −1. Only the nearest neighbours are listed, so longer bonds may be left out. An element's sites are numbered in the order in which the structure lists them. HSE06 often makes so wide a gap too narrow, by a few tenths of an eV or, in the widest, by over 2 eV, so levels may lie further from one edge or both than is given, and one just inside the true gap may be missed. The edges' error also passes into the formation energies of charged states, and of those with a shallow or localised carrier."]}, "run_times": {"this_property": ["Our DFT code, r²SCAN single point, 4 runs: from 14 s (10 atoms, 96 k-points) to 74 s (80 atoms, 1 k-point) on 4 vCPUs (Intel Xeon), summing to 3.4 min.", "Our DFT code, HSE06 single point with band energies (10 atoms, 72 k-points, bands at 5 k-points): 32 s on 16 vCPUs (Intel Xeon).", "Our DFT code, r²SCAN single point with band energies (10 atoms, 200 k-points, bands at 4 k-points): 5 s on 4 vCPUs (Intel Xeon).", "Our DFT code, r²SCAN DFPT Γ-point phonons, permittivity and Born charges with their ground state (10 atoms, 96 k-points, 96-point k-mesh for the density and further k-points of its own for the field's response): 20 s on 16 vCPUs (Intel Xeon).", "pydefect, finite-size charge corrections, 33 runs: 2 to 3 s each on 4 vCPUs (AMD EPYC), summing to 87 s.", "Its runs, timed or not, include those on the perfect crystal, and any on an element, but not those behind its hull of competing phases."]}}